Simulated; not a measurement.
{"material": "amorphous SiO₂/largely crystalline HfO₂ with an oxide layer of 75% La and 25% Dy", "family": "dipole layers between amorphous silica and largely crystalline hafnia", "design": {"dopant": "La", "codopant": "Dy", "share": 25}, "added_cations_1e14_per_cm2": {"Dy": 1.81, "La": 5.44}, "method": "Learned potentials made this structure. NEP89 quenched the two films, and PET-MAD relaxed them, and then, with every mass set to 25 u, melted the middle of the stack at 5000 K, held it at 3200 K for 4.5 ps, cooled it to 1400 K in 9 ps and then to 100 K, and relaxed it. r²SCAN in our DFT code at 500 eV (PAW, Γ point, dipole correction) then relaxed it for up to 12 steps, towards 0.12 eV/Å. Atoms tagged 0 stayed where the potentials put them, and those tagged 2 moved as one body. The undoped stacks' and crystalline oxides' values were calculated beforehand in our DFT code, with the same PAW files. A threshold shift is the vacuum step of a blank, which is the same stack with a layer of HfO₂, less this stack's. The learned potential is poor for open 4f shells, so it melted Y in place of Dy, and only the DFT relaxation tells the two apart. There Dy is trivalent, with its 4f electrons held in the core, so their levels are left out of the gap.", "check_against_measurements": "This method missed its check: for six elements, differences between mean shifts were 0.32 V off, where 0.25 was allowed and predicting no change gives 0.44. That supports a large change's direction, and not its size. The other quantities are unchecked. Measured with Dy alone, in other stacks: about −0.25 V from a 1 nm cap, of which an unknown share reached the interface (Van Elshocht et al., Journal of Vacuum Science and Technology B 27, 209, 2009).", "limits": "There is no silicon channel, gate metal or fixed charge, and the layer was put at the interface by hand. The potentials have no explicit long-range electrostatics. PET-MAD's energies favour large dipoles more than r²SCAN's do, so it probably exaggerates differences between layers. The slab's free faces can set its gap. The melt's height is fixed by an assumed volume for each oxide, which the added thickness mostly repeats.", "note": "This is one small glass. Its step scatters from glass to glass by 0.6 to 1.2 V, depending on the layer, so only the mean of many is a prediction. A state's shares are as our DFT code divides it among the atoms, and another division would give other shares.", "caution": "Some of these results are doubtful; see the notes after them.", "zero_of_the_shifts": "The blank only adds HfO₂ to HfO₂, which should shift nothing, yet its vacuum step lies 0.26 ± 0.05 V from that of the stack with no layer, for an unknown cause. So the zero of these shifts is unsure by about that much, and those from the blank were mostly more negative than the measured ones.", "threshold_shift_of_all_cells_V": {"mean": -0.62, "standard_error": 0.06, "cells": 127, "mean_from_the_stack_with_no_layer": -0.359}, "r2SCAN": {"vacuum_step_hafnia_less_silica_eV": -0.709, "slab_gap_eV": 3.506, "highest_filled_state_shares": {"O": 0.88, "Si": 0.02, "Hf": 0.0, "La": 0.09, "Dy": 0.01}, "lowest_empty_state_shares": {"O": 0.61, "Si": 0.35, "Hf": 0.01, "La": 0.02, "Dy": 0.01}, "threshold_shift_V": -0.52, "largest_force_left_eV_per_angstrom": 0.114, "dopants": {"Dy": {"effective_coordination_number": 4.82, "oxygen_bond_angstrom": 2.242, "share_of_its_oxygens_on_Si": 0.4, "share_of_its_oxygens_on_Hf": 0.5}, "La": {"effective_coordination_number": 4.76, "oxygen_bond_angstrom": 2.378, "share_of_its_oxygens_on_Si": 0.23, "share_of_its_oxygens_on_Hf": 0.59}}, "Si_O_Si_bridges": 42, "oxygens_on_one_Si": 11, "O_O_bonds": 0}, "structure_from_the_learned_potentials": {"cell_angstrom": [10.5, 10.5, 30.0], "elements": "O Si O O Si Si O O O O O Si O Si O Si O O Si O O O O Si Si O Si O Si O Si O O O Si Si O O Si O O O Si O Si O Si Si Si O O O Si Si O O O Si O O O O O O O Si O O O O O O O O O Hf Hf O O O O O O O O Hf O O O O O O O Hf O O O O O O Hf Hf O O O O Hf O Hf Hf O O O Hf Hf O O O O Hf O O O Hf O Hf O O O Hf Hf Hf O Hf O Hf O Hf Hf Hf Hf O O Hf La O La La O O O Dy La La Dy O O O O O O O O La", "tags": "10000011001001100010110110111100101010111001000100110000111000100000101021221112222212211222121221111221111112211112122111212222222222111122111111111111111111111111", "positions_angstrom": [[8.349, 9.422, 9.898], [5.124, 1.172, 6.5], [5.323, 3.706, 8.838], [8.865, 1.651, 6.203], [7.66, 2.62, 6.722], [10.136, 1.412, 7.173], [10.39, 0.725, 13.387], [2.03, 10.009, 10.92], [8.237, 4.099, 6.469], [4.528, 6.225, 8.844], [2.06, 7.125, 12.316], [8.641, 9.618, 8.33], [7.549, 8.554, 5.478], [3.903, 1.96, 13.506], [3.291, 2.238, 11.992], [0.167, 6.698, 8.864], [8.772, 8.165, 7.628], [3.753, 8.69, 9.305], [2.668, 9.79, 9.556], [9.89, 0.076, 8.051], [10.035, 4.101, 10.462], [7.891, 1.27, 12.55], [0.75, 8.021, 8.068], [0.488, 7.139, 11.987], [4.136, 7.15, 17.383], [2.434, 0.303, 8.364], [7.206, 8.769, 10.911], [10.34, 8.318, 12.865], [2.485, 3.308, 11.109], [3.386, 4.377, 10.296], [5.025, 7.752, 8.889], [9.002, 6.321, 5.66], [6.147, 1.916, 10.591], [10.246, 2.674, 8.202], [9.46, 1.612, 12.446], [6.013, 2.256, 9.035], [3.98, 5.984, 16.291], [3.163, 4.462, 7.441], [10.493, 2.674, 9.821], [1.521, 4.104, 12.154], [6.27, 9.994, 11.482], [3.552, 1.296, 6.12], [1.809, 5.321, 7.138], [2.916, 6.984, 18.543], [9.44, 5.14, 6.688], [1.423, 5.681, 8.691], [2.34, 0.419, 6.754], [10.404, 4.316, 12.046], [8.935, 7.883, 6.019], [7.305, 10.165, 7.605], [3.906, 3.374, 14.321], [9.606, 3.211, 12.916], [4.047, 4.688, 8.833], [1.264, 8.144, 6.519], [5.156, 1.198, 8.138], [0.493, 4.634, 6.418], [6.175, 7.923, 9.959], [6.422, 1.026, 11.942], [9.834, 1.566, 10.819], [9.471, 5.82, 8.165], [0.996, 1.225, 6.348], [10.416, 8.448, 5.615], [10.082, 5.812, 12.5], [2.024, 6.709, 6.272], [6.22, 2.295, 6.01], [6.49, 9.203, 6.557], [7.465, 2.416, 8.326], [5.609, 8.139, 7.413], [0.048, 7.167, 10.383], [2.268, 9.375, 6.232], [1.604, 2.533, 9.995], [5.518, 10.246, 5.823], [4.399, 5.085, 24.472], [2.993, 5.188, 20.448], [6.883, 10.334, 22.704], [8.358, 3.334, 24.091], [9.372, 6.811, 20.375], [5.576, 8.458, 20.854], [0.23, 5.098, 20.819], [1.633, 3.331, 22.705], [4.401, 8.583, 24.468], [6.88, 3.335, 22.708], [9.606, 3.343, 22.504], [4.401, 1.584, 24.469], [8.098, 10.01, 18.488], [5.768, 5.085, 22.999], [4.358, 10.336, 22.511], [5.064, 1.638, 20.732], [3.066, 0.761, 14.255], [1.633, 6.831, 22.708], [1.959, 1.579, 24.519], [9.653, 1.586, 24.457], [5.504, 10.046, 18.87], [0.52, 5.081, 22.99], [1.474, 4.896, 17.108], [7.213, 8.585, 24.52], [1.958, 5.079, 24.52], [0.35, 6.883, 18.865], [1.574, 1.297, 16.957], [2.706, 3.081, 19.128], [1.298, 1.598, 18.97], [0.523, 8.58, 22.988], [4.355, 6.836, 22.513], [5.533, 5.165, 20.79], [9.476, 8.38, 15.785], [0.275, 1.613, 20.835], [2.998, 10.213, 16.223], [2.106, 8.841, 14.918], [6.904, 8.566, 19.182], [0.523, 1.58, 22.987], [7.214, 1.583, 24.518], [0.096, 3.368, 18.826], [4.383, 1.215, 16.753], [9.253, 10.384, 20.402], [4.321, 3.523, 20.327], [1.959, 8.582, 24.519], [8.217, 8.612, 20.706], [6.882, 6.834, 22.709], [1.636, 10.332, 22.702], [1.433, 5.06, 19.084], [8.224, 5.103, 20.48], [2.638, 0.153, 19.441], [9.652, 5.086, 24.464], [9.21, 3.298, 20.373], [9.653, 8.583, 24.46], [8.359, 6.832, 24.092], [4.353, 3.339, 22.514], [9.606, 6.835, 22.503], [7.211, 5.084, 24.522], [3.104, 3.33, 24.098], [8.359, 10.332, 24.089], [5.77, 1.583, 22.997], [9.609, 10.335, 22.503], [3.106, 10.33, 24.095], [0.239, 8.596, 20.854], [6.926, 5.106, 18.69], [4.218, 8.644, 16.802], [4.189, 6.817, 20.397], [3.105, 6.83, 24.098], [5.771, 8.584, 22.997], [4.317, 10.216, 20.41], [1.537, 9.065, 17.306], [8.387, 1.691, 16.485], [1.529, 8.703, 19.264], [9.818, 10.418, 16.514], [0.101, 10.381, 18.901], [8.323, 7.057, 14.097], [6.659, 1.492, 18.03], [5.972, 6.445, 13.879], [7.997, 3.393, 18.692], [7.403, 5.079, 16.821], [0.767, 7.174, 16.136], [9.337, 3.922, 16.533], [4.054, 6.012, 13.822], [1.49, 9.737, 13.07], [5.265, 3.738, 18.538], [7.773, 7.886, 12.062], [9.921, 5.718, 15.281], [5.396, 1.417, 13.122], [5.382, 6.932, 18.541], [8.008, 6.924, 18.791], [8.165, 1.531, 20.455], [3.054, 8.487, 20.616], [3.488, 3.333, 16.672]]}, "structure_after_r2SCAN": {"cell_angstrom": [10.5, 10.5, 30.0], "elements": "O Si O O Si Si O O O O O Si O Si O Si O O Si O O O O Si Si O Si O Si O Si O O O Si Si O O Si O O O Si O Si O Si Si Si O O O Si Si O O O Si O O O O O O O Si O O O O O O O O O Hf Hf O O O O O O O O Hf O O O O O O O Hf O O O O O O Hf Hf O O O O Hf O Hf Hf O O O Hf Hf O O O O Hf O O O Hf O Hf O O O Hf Hf Hf O Hf O Hf O Hf Hf Hf Hf O O Hf La O La La O O O Dy La La Dy O O O O O O O O La", "tags": "10000011001001100010110110111100101010111001000100110000111000100000101021221112222212211222121221111221111112211112122111212222222222111122111111111111111111111111", "positions_angstrom": [[8.33, 9.48, 9.895], [5.124, 1.172, 6.5], [5.323, 3.706, 8.838], [8.865, 1.651, 6.203], [7.66, 2.62, 6.722], [10.136, 1.412, 7.173], [10.26, 0.798, 13.471], [2.06, 10.072, 10.906], [8.237, 4.099, 6.469], [4.528, 6.225, 8.844], [1.986, 7.129, 12.144], [8.641, 9.618, 8.33], [7.549, 8.554, 5.478], [3.858, 2.057, 13.354], [3.336, 2.236, 11.804], [0.167, 6.698, 8.864], [8.772, 8.165, 7.628], [3.753, 8.69, 9.305], [2.697, 9.809, 9.555], [9.89, 0.076, 8.051], [9.997, 4.102, 10.428], [7.841, 1.336, 12.53], [0.75, 8.021, 8.068], [0.396, 7.184, 11.933], [3.936, 7.505, 17.02], [2.434, 0.303, 8.364], [7.209, 8.781, 10.898], [10.319, 8.377, 12.821], [2.465, 3.331, 11.04], [3.356, 4.438, 10.281], [5.025, 7.752, 8.889], [9.002, 6.321, 5.66], [6.122, 1.894, 10.579], [10.246, 2.674, 8.202], [9.402, 1.686, 12.462], [6.013, 2.256, 9.035], [3.784, 6.321, 15.957], [3.163, 4.462, 7.441], [10.48, 2.678, 9.815], [1.486, 4.063, 12.117], [6.268, 9.983, 11.518], [3.552, 1.296, 6.12], [1.809, 5.321, 7.138], [2.696, 7.418, 18.144], [9.44, 5.14, 6.688], [1.423, 5.681, 8.691], [2.34, 0.419, 6.754], [10.376, 4.353, 12.001], [8.935, 7.883, 6.019], [7.305, 10.165, 7.605], [3.828, 3.515, 14.06], [9.566, 3.279, 12.909], [4.047, 4.688, 8.833], [1.264, 8.144, 6.519], [5.156, 1.198, 8.138], [0.493, 4.634, 6.418], [6.17, 7.943, 9.954], [6.381, 1.028, 11.941], [9.866, 1.584, 10.864], [9.471, 5.82, 8.165], [0.996, 1.225, 6.348], [10.416, 8.448, 5.615], [10.055, 5.841, 12.42], [2.024, 6.709, 6.272], [6.22, 2.295, 6.01], [6.49, 9.203, 6.557], [7.465, 2.416, 8.326], [5.609, 8.139, 7.413], [-0.046, 7.227, 10.337], [2.268, 9.375, 6.232], [1.594, 2.572, 9.916], [5.518, 10.246, 5.823], [4.066, 5.495, 24.074], [2.728, 5.594, 20.061], [6.55, 10.743, 22.307], [8.025, 3.744, 23.694], [9.1, 7.211, 19.96], [5.286, 8.855, 20.463], [-0.07, 5.501, 20.436], [1.3, 3.74, 22.308], [4.068, 8.992, 24.071], [6.547, 3.745, 22.311], [9.272, 3.752, 22.106], [4.068, 1.994, 24.071], [7.845, 10.385, 18.106], [5.435, 5.495, 22.601], [4.025, 10.746, 22.114], [4.792, 2.042, 20.356], [2.915, 0.909, 14.042], [1.3, 7.24, 22.31], [1.626, 1.988, 24.121], [9.32, 1.996, 24.06], [5.259, 10.45, 18.512], [0.186, 5.491, 22.593], [1.316, 5.241, 16.789], [6.88, 8.995, 24.122], [1.625, 5.488, 24.123], [0.13, 7.264, 18.476], [1.334, 1.751, 16.602], [2.447, 3.448, 18.812], [1.034, 1.979, 18.588], [0.19, 8.99, 22.591], [4.021, 7.246, 22.116], [5.245, 5.576, 20.428], [9.308, 8.642, 15.607], [-0.042, 2.012, 20.443], [2.86, 10.508, 15.961], [2.099, 8.91, 14.691], [6.636, 8.956, 18.802], [0.19, 1.99, 22.59], [6.88, 1.993, 24.121], [-0.158, 3.753, 18.454], [4.167, 1.543, 16.456], [8.96, 10.78, 19.995], [4.084, 3.93, 19.936], [1.626, 8.992, 24.122], [7.918, 9.003, 20.327], [6.549, 7.243, 22.312], [1.302, 10.741, 22.305], [1.177, 5.416, 18.75], [7.942, 5.504, 20.026], [2.391, 0.545, 19.033], [9.318, 5.496, 24.067], [8.917, 3.684, 19.968], [9.32, 8.992, 24.062], [8.026, 7.242, 23.695], [4.02, 3.749, 22.116], [9.273, 7.245, 22.106], [6.878, 5.493, 24.124], [2.771, 3.74, 23.7], [8.026, 10.742, 23.692], [5.437, 1.993, 22.6], [9.276, 10.744, 22.106], [2.772, 10.74, 23.697], [-0.063, 8.995, 20.455], [6.713, 5.509, 18.199], [4.135, 9.005, 16.484], [3.925, 7.22, 20.009], [2.772, 7.24, 23.7], [5.438, 8.994, 22.599], [4.049, 10.624, 20.02], [1.334, 9.496, 16.953], [8.155, 2.018, 16.082], [1.267, 9.108, 18.904], [9.602, 10.756, 16.109], [-0.152, 10.769, 18.525], [8.023, 7.206, 14.14], [6.418, 1.859, 17.621], [5.75, 6.806, 13.62], [7.758, 3.788, 18.24], [7.254, 5.505, 16.344], [0.633, 7.476, 15.88], [9.189, 4.164, 16.177], [3.843, 6.229, 13.502], [1.363, 9.859, 12.962], [5.02, 4.149, 18.137], [7.85, 7.871, 11.973], [9.801, 5.982, 15.041], [5.35, 1.433, 13.11], [5.163, 7.267, 18.175], [7.775, 7.343, 18.363], [7.865, 1.93, 20.028], [2.771, 8.89, 20.244], [3.222, 3.677, 16.36]]}, "notes_on_the_results": {"known_limit": "Where our DFT code holds a lanthanide's 4f shell in the core, it uses pslibrary's PAW files with an added f projector. That projector was set by agreement with VASP, so a repeat in VASP isn't wholly independent. "}, "run_times": ["melt and quench of 2 cells with the learned potential PET-MAD, 64 runs (164 atoms): 2,838 to 6,521 s each on 4 vCPUs (AMD EPYC, Intel Xeon).", "r²SCAN relaxation in our DFT code, 127 runs (164 atoms): 148 to 838 s each on 16 vCPUs (AMD EPYC, Intel Xeon).", "HSE06 single point in our DFT code, 4 runs (164 atoms): 502 to 893 s each on 16 vCPUs (AMD EPYC, Intel Xeon)."]}